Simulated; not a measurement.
{"formula": "BiInO3", "space_group": "C2/c", "property": "Pockels effect", "method": {"name": "the symmetry of the structure as r²SCAN relaxed it, within 0.03 Å", "program": "dft", "known_error": "It is exact for that structure, but the relaxation can lose a weak distortion, and can't find one that the starting structure's symmetry forbids."}, "notes": ["The values leave out spin–orbit coupling.", "The remaining notes are on the crystal's structure and ground state.", "With spin–orbit coupling a gap in r²SCAN is usually too narrow, so it needn't be nearer the real one than the gap without."], "values": {"largest_r_pm_per_V": 0.0, "largest_n3r_pm_per_V": 0.0, "largest_n3r_over_the_permittivity_along_the_field_pm_per_V": 0.0}, "structure": {"cell": {"a": 10.071, "b": 5.975, "c": 10.284, "beta": 108.75}, "sites": [["Bi", "8f", 0.1358, 0.1796, 0.6345], ["In", "4c", 0.25, 0.25, 0], ["In", "4e", 0, 0.2477, 0.25], ["O", "8f", 0.0799, 0.1714, 0.081], ["O", "8f", 0.1489, 0.0361, 0.8307], ["O", "8f", 0.1651, 0.4586, 0.3674]], "relaxed_in": "r²SCAN", "starting_structure": "a calculated one from the Alexandria database"}, "ground_state": {"method": "r²SCAN", "program": "dft", "energy_above_hull_meV_per_atom": 30, "magnetic_order": "none"}, "notes_on_the_results": {"notes": ["It is zero, since the crystal has an inversion centre.", "The remaining notes are on the crystal's structure and ground state.", "The crystal's relaxation began in space group Cc with 20 atoms in the primitive cell, and ended within 0.03 Å of the higher symmetry of space group C2/c.", "Without spin–orbit coupling, a wide gap in r²SCAN of an oxide of Bi is typically within about 10% of the measured edge of absorption."]}}